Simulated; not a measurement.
{"formula": "La3SbTe2", "space_group": "P-3m1", "property": "electric field gradients and quadrupole couplings", "method": {"name": "r²SCAN+rVV10", "program": "dft", "known_error": "In our tests on 74 crystals, 83 quadrupole couplings of various elements lay typically 10% from the measured ones, and within 25% four times in five, though small ones can be far off."}, "notes": ["The gradients are for atoms at rest. Vzz is the tensor's principal value of largest size. A coupling is the size of eQVzz/h, for the isotope's tabulated quadrupole moment Q (Stone, IAEA, INDC(NDS)-0833, 2021). A site's number counts its element's sites in the structure's order.", "Spin–orbit coupling is left out, which can move the gradients at and beside Sb and Te. In our tests it moved some heavy elements' by next to nothing, and Bi's in Bi₂Se₃ by over half."], "caution": "Some of these results are doubtful; see the notes after them.", "structure": {"cell": {"a": 4.585, "c": 11.237}, "sites": [["La", "1a", 0, 0, 0], ["La", "2d", "1/3", "2/3", 0.3378], ["Sb", "1b", 0, 0, 0.5], ["Te", "2d", "1/3", "2/3", 0.8334]], "relaxed_in": "r²SCAN+rVV10", "starting_structure": "a calculated one from the Open Quantum Materials Database"}, "values": {"sites": {"La1": {"Vzz_1e21_V_per_m2": 0.06, "asymmetry": 0.0, "isotope": "139La", "quadrupole_coupling_size_MHz": 0.3, "highest_NQR_line_MHz": 0.064}, "La2": {"Vzz_1e21_V_per_m2": 0.28, "asymmetry": 0.0, "isotope": "139La", "quadrupole_coupling_size_MHz": 1.41, "highest_NQR_line_MHz": 0.302}, "Sb": {"Vzz_1e21_V_per_m2": 1.58, "asymmetry": 0.0, "Vzz_axis": "along c", "isotope": "121Sb", "quadrupole_coupling_size_MHz": 20.7, "highest_NQR_line_MHz": 6.21}, "Te": {"Vzz_1e21_V_per_m2": -0.76, "asymmetry": 0.0}}}, "ground_state": {"method": "r²SCAN+rVV10", "program": "dft", "energy_above_hull_meV_per_atom": 7, "magnetic_order": "none"}, "notes_on_the_results": {"notes": ["By Löwdin's projections, Sb's p orbital along the axis of Vzz holds 1.30 electrons, and the two across it 1.29 each on average. These counts move charge from anions to cations, so they compare only between sites with like neighbours, and to about 0.03 electron. In our tests an imbalance of under 0.2 electron followed the gradient poorly.", "At La1, La2 and Te, a coarser mesh of k-points may change the gradient by up to a quarter, or by 0.04 × 10²¹ V/m² where it is small.", "The remaining notes are on the crystal's structure and ground state.", "The crystal lies 7 meV per atom above another structure of this formula, one from Alexandria in space group Immm."]}, "run_times": {"this_property": ["r²SCAN+rVV10 single point with electric field gradients, 2 runs (6 atoms): 5 s (1,125 k-points) and 9 s (1,944 k-points) on 16 vCPUs (AMD EPYC).", "r²SCAN+rVV10 single point (6 atoms, 605 k-points): 21 s on 4 vCPUs (AMD EPYC).", "Together these used 5.1 vCPU-minutes."]}}